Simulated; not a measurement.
{"formula": "Rh6Zn5Sb", "space_group": "Immm", "property": "electric field gradients and quadrupole couplings", "method": {"name": "r²SCAN", "program": "dft", "known_error": "In our tests on 74 crystals, 83 quadrupole couplings of various elements lay typically 10% from the measured ones, and within 25% four times in five, though small ones can be far off."}, "notes": ["The gradients are for atoms at rest. Vzz is the tensor's principal value of largest size. A coupling is the size of eQVzz/h, for the isotope's tabulated quadrupole moment Q (Stone, IAEA, INDC(NDS)-0833, 2021). A site's number counts its element's sites in the structure's order.", "Spin–orbit coupling is left out, which can move the gradients at and beside Sb. In our tests it moved some heavy elements' by next to nothing, and Bi's in Bi₂Se₃ by over half."], "caution": "Some of these results are doubtful; see the notes after them.", "structure": {"cell": {"a": 4.278, "b": 6.05, "c": 12.833}, "sites": [["Rh", "4g", 0, 0.2482, 0], ["Rh", "8l", 0, 0.2503, 0.3341], ["Zn", "2b", 0, 0.5, 0.5], ["Zn", "4i", 0, 0, 0.1677], ["Zn", "4j", 0.5, 0, 0.327], ["Sb", "2c", 0.5, 0.5, 0]], "relaxed_in": "r²SCAN", "starting_structure": "a calculated one from the Alexandria database"}, "values": {"sites": {"Rh1": {"Vzz_1e21_V_per_m2": -3.27, "asymmetry": 0.38}, "Rh2": {"Vzz_1e21_V_per_m2": 2.64, "asymmetry": 0.03}, "Zn1": {"Vzz_1e21_V_per_m2": 2.05, "asymmetry": 0.46, "isotope": "67Zn", "quadrupole_coupling_size_MHz": 6.05, "highest_NQR_line_MHz": 1.75}, "Zn2": {"Vzz_1e21_V_per_m2": 0.06, "asymmetry": 0.04, "isotope": "67Zn", "quadrupole_coupling_size_MHz": 0.169, "highest_NQR_line_MHz": 0.051}, "Zn3": {"Vzz_1e21_V_per_m2": 1.1, "asymmetry": 0.83, "isotope": "67Zn", "quadrupole_coupling_size_MHz": 3.26, "highest_NQR_line_MHz": 0.885}, "Sb": {"Vzz_1e21_V_per_m2": -2.03, "asymmetry": 0.29, "Vzz_axis": "along c", "isotope": "121Sb", "quadrupole_coupling_size_MHz": 26.7, "highest_NQR_line_MHz": 7.88}}}, "ground_state": {"method": "r²SCAN", "program": "dft", "energy_above_hull_meV_per_atom": 0, "magnetic_order": "none"}, "notes_on_the_results": {"notes": ["By Löwdin's projections, Sb's p orbital along the axis of Vzz holds 1.14 electrons, and the two across it 1.13 each on average. These counts move charge from anions to cations, so they compare only between sites with like neighbours, and to about 0.03 electron. In our tests an imbalance of under 0.2 electron followed the gradient poorly.", "At Rh1, Rh2, Zn1, Zn2 and Zn3, a coarser mesh of k-points may change the gradient by up to a quarter, or by 0.04 × 10²¹ V/m² where it is small.", "Where the asymmetry is near 1, Vzz's sign and axis say little."]}, "run_times": {"this_property": ["r²SCAN single point with electric field gradients (12 atoms, 1,125 k-points): 19 s on 16 vCPUs (AMD EPYC).", "r²SCAN single point with electric field gradients (12 atoms, 540 k-points): 34 s on 4 vCPUs (AMD EPYC).", "r²SCAN single point (12 atoms, 540 k-points): 47 s on 4 vCPUs (AMD EPYC).", "Together these used 10 vCPU-minutes."]}}